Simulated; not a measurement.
{"material": "amorphous Be₀.₈Si₀.₂O₁.₂ on monolayer WS₂", "family": "amorphous insulators on monolayer channels", "design": {"channel": "WS2", "host": "Be", "guest": "Si", "share": 0.2, "nitrogen": 0}, "what": "band alignment of amorphous Be₀.₈Si₀.₂O₁.₂ and monolayer WS₂, as the mean of 16 stacks", "method": "A stack is periodic, with one perfect trigonal prismatic sheet of 12 formula units between the two faces of a film of the insulator. The film was melted and quenched alone by the learned potential PET-MAD, with every mass set to 25 u, and four hydrogens on each face, which extra anions balance (two H₂O in an oxide). Restraints kept it within 21 Å, the anions apart, and each hydrogen on an anion near its face. That potential, with D3's dispersion, laid the sheet on the film and set the stack's height. Then r²SCAN+rVV10 relaxed its atoms for up to about eight steps at Γ, and r²SCAN at one other k-point lined up the sheet and the film's middle by the potentials at their atoms. The insulator's edges are medians over 6 cells of the glass alone, which PET-MAD quenched and r²SCAN relaxed. They are from PBE0 with 1/ε∞ of exact exchange, in one snapshot of PET-MAD's zero-point and 300 K vibrations. The sheet is cut from the 2H crystal, as r²SCAN+rVV10 relaxes that. Its edges are the free sheet's in HSE06, each moved as spin–orbit coupling moves r²SCAN's. The code is our DFT code, but for the crystal, the spin–orbit shifts and the glass's ε∞, which are VASP's. The optical permittivity is from r²SCAN in VASP.", "check_against_measurements": {"summary": "This method failed its check, against 20 barriers for holes by photoemission on MoS₂ and WS₂ of one or more layers. A change of insulator was 1.31 eV off (root mean square), where 0.5 was allowed and predicting no change gives 1.28. The values were 1.0 eV off, and the worst, one each of TiO₂ and ZnO, 2.5 eV. Three changes of channel on silica were 0.95 eV off, against 0.57. Six conduction edges by internal photoemission were from 0.4 eV too low to 1.4 eV too high. These figures are from before hydrogen was tethered to the anions in the melt. The channel's gap, which the barrier for electrons subtracts, is unchecked, as are the density, the permittivity and the bonds.", "properties": {}}, "caveats": ["The barriers rest on the dipoles of the film's faces, which the potential and the assumed amount of hydrogen set, and the standard errors leave that out. The potential feels no long-range field, and nothing keeps a film unpolarised. So a stack's barriers are for the film's middle, between faces whose own can differ by 2 eV. An insulator that is grown on a sheet may meet it quite differently, and its screening of the sheet's gap isn't included.", "A stack has a gap if r²SCAN gives it over 0.3 eV at its one k-point. The others are averaged in, and the mean is unsound if they are the majority.", "By our own rule, a cell is partly crystallised if its cations' strongest Bragg peak is over half a perfect crystal's. Glassy ones have 0.15 to 0.4 of it, and some lie between.", "The hybrid's gaps of these glasses can miss those of real films by about 2 eV either way. Silica's is 9.9 eV against a measured 8.9 (Afanas'ev and Stesmans, 2000).", "The quick quench leaves defects in some films, such as molecules of water, or silicon with under four anions."], "percent_of_stacks_with_a_gap": 100.0, "channel_gap_ev": 2.09, "values": {"electron_barrier_ev": 2.983, "hole_barrier_ev": 3.281, "insulator_gap_ev": 8.354, "density_g_cm3": 2.326, "optical_permittivity": 2.467}, "standard_errors_of_sampling": {"electron_barrier_ev": 0.109, "hole_barrier_ev": 0.122, "insulator_gap_ev": 0.097, "density_g_cm3": 0.019, "optical_permittivity": 0.015}, "standard_deviation_between_stacks_ev": 0.402, "with_the_glass_edges_from": {"r2scan": {"electron_barrier_ev": 2.074, "hole_barrier_ev": 1.099}, "hse06": {"electron_barrier_ev": 2.339, "hole_barrier_ev": 1.978}, "dielectric_dependent_pbe0_at_rest": {"electron_barrier_ev": 3.179, "hole_barrier_ev": 3.463}}, "partly_crystallised_but_counted_with_the_rest": {"stacks": "0 of 16", "cells_of_the_glass": "0 of 6"}, "estimate_for_four_sheets": {"how": "No such stack was calculated. Four free sheets' edges are placed by the potentials at their outermost sheet's atoms, in the monolayer's line-up. They are from a 6×6 k-mesh, which can widen the gap by about 0.1 eV.", "electron_barrier_ev": 3.018, "hole_barrier_ev": 3.662, "channel_gap_ev": 1.674}, "definitions": "The barrier for holes is the channel's valence edge less the insulator's, and that for electrons is the insulator's conduction edge less the channel's. By our own rule, the glass's valence edge passes over one filled level for every 20 anions, which in oxides usually puts it 0.2 to 0.7 eV under the highest, and with nitrogen can put it further. Its conduction edge passes over up to as many empty levels that are spread over fewer than ten atoms.", "run_times": ["r²SCAN and HSE06 on the channel in our DFT code, 2 runs (3 to 12 atoms): 22 to 28 s each on 16 vCPUs (AMD EPYC, Intel Xeon).", "melt, quench and vibrations of the glass with PET-MAD, 6 runs (143 atoms): 2,353 to 3,556 s each on 4 vCPUs (AMD EPYC).", "r²SCAN relaxation of the glass in our DFT code, 6 runs (143 atoms): 131 to 321 s each on 16 vCPUs (AMD EPYC, Intel Xeon).", "levels of the glass in our DFT code, once with HSE06 and twice with dielectric-dependent PBE0, 6 runs (143 atoms): 154 to 404 s each on 16 vCPUs (AMD EPYC, Intel Xeon).", "melt and quench of the film with PET-MAD, 16 runs (166 atoms): 2,643 to 6,066 s each on 4 vCPUs (AMD EPYC).", "relaxation of the sheet on the film with PET-MAD and D3, 16 runs (202 atoms): 219 to 972 s each on 4 vCPUs (AMD EPYC, Intel Xeon).", "r²SCAN+rVV10 relaxation of the stack in our DFT code, 16 runs (202 atoms): 45 to 207 s each on 16 vCPUs (AMD EPYC, Intel Xeon)."]}